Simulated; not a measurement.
{"formula": "Ti5Ga2Ge", "space_group": "I4/mcm", "property": "electric field gradients and quadrupole couplings", "method": {"name": "r²SCAN", "program": "dft", "known_error": "In our tests on 74 crystals, none a known magnet or with a U, 83 quadrupole couplings lay typically 10% from the measured ones, but small ones can be far off, and in four salts with nearly degenerate d orbitals Fe's Mössbauer splittings were mostly 1.6 to 3 times too large."}, "notes": ["The gradients are for atoms at rest. Vzz is the tensor's principal value of largest size. A coupling is the size of eQVzz/h, for the isotope's tabulated quadrupole moment Q (Stone, IAEA, INDC(NDS)-0833, 2021). A site's number counts its element's sites in the structure's order.", "The gradients are those of the magnetic state, whose order, uneven filling of the orbitals or slight distortion can give a site a gradient or an asymmetry that the structure's symmetry forbids. Where it makes a site's atoms differ, the largest is given. An NQR line leaves out the hyperfine field of that order, which would split it.", "The remaining notes are on the crystal's structure and ground state.", "r²SCAN can give a metal moments that are too large, or that the real one lacks, and can choose the wrong order."], "caution": "Some of these results are doubtful; see the notes after them.", "structure": {"cell": {"a": 6.742, "c": 11.545}, "sites": [["Ti", "4c", 0, 0, 0], ["Ti", "16l", 0.1655, 0.6655, 0.1539], ["Ga", "8h", 0.3678, 0.8678, 0], ["Ge", "4a", 0, 0, 0.25]], "relaxed_in": "r²SCAN", "starting_structure": "a calculated one from the Alexandria database"}, "values": {"sites": {"Ti1": {"Vzz_1e21_V_per_m2": 5.08, "asymmetry": 0.0, "isotope": "49Ti", "quadrupole_coupling_size_MHz": 30.3, "highest_NQR_line_MHz": 6.5}, "Ti2": {"Vzz_1e21_V_per_m2": 1.56, "asymmetry": 0.37, "isotope": "49Ti", "quadrupole_coupling_size_MHz": 9.34, "highest_NQR_line_MHz": 1.98}, "Ga": {"Vzz_1e21_V_per_m2": -4.02, "asymmetry": 0.42, "Vzz_axis": "at right angles to c", "isotope": "69Ga", "quadrupole_coupling_size_MHz": 16.6, "highest_NQR_line_MHz": 8.55}, "Ge": {"Vzz_1e21_V_per_m2": 1.75, "asymmetry": 0.0, "isotope": "73Ge", "quadrupole_coupling_size_MHz": 8.3, "highest_NQR_line_MHz": 1.38}}}, "ground_state": {"method": "r²SCAN", "program": "dft", "energy_above_hull_meV_per_atom": 55, "magnetic_order": "ferromagnetic"}, "notes_on_the_results": {"notes": ["By Löwdin's projections, Ga's p orbital along the axis of Vzz holds 0.99 electrons, and the two across it 0.90 each on average. These counts move charge from anions to cations, so they compare only between sites with like neighbours, and to about 0.03 electron. In our tests an imbalance of under 0.2 electron followed the gradient poorly.", "At Ti1, Ti2 and Ge, a coarser mesh of k-points may change the gradient by up to a quarter, or by 0.04 × 10²¹ V/m² where it is small."]}, "run_times": {"this_property": ["r²SCAN single point with electric field gradients, 2 runs (16 atoms, spin-polarised): 51 s (432 k-points) and 80 s (800 k-points) on 16 vCPUs (Intel Xeon).", "r²SCAN single point (16 atoms, 432 k-points, spin-polarised): 64 s on 16 vCPUs (Intel Xeon).", "Together these used 52 vCPU-minutes."]}}